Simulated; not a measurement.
{"formula": "Sc4MnGa3", "space_group": "R-3m", "property": "orbital make-up of the electronic states", "method": {"name": "r²SCAN, with Löwdin's projections of the states", "program": "our DFT code", "known_error": "In our tests on 61 crystals, our DFT code and VASP agreed within 0.05 eV on a centre and 1 point on a share nine times in ten, but another choice of orbitals often changes a share by 10 to 60% of itself, and typically moves a centre by 0.1 eV, or by 0.3 for an early metal's d and 0.7 for a metal's p."}, "notes": ["Our DFT code projects the states on free atoms' orbitals, made orthogonal by Löwdin's method, and our own script averages over energy, so counts and shares are approximate.", "A shell's centre is the mean energy of the middle 80% of its filled states, over all its element's atoms, and its marks are the means around their 10% and 90% points. Its count includes its share of the bonds, so a formally empty shell has one too.", "Energies are from the Fermi level, and states are counted down to −12 eV, or −17 for Sc 3d, Ga 4s and Ga 4p. A shell may have gaps between its marks, so its centre is a mean and needn't be a level. Weight in a distant band can pull a mark far out, and the centre too.", "Densities of states are of both spins, and are converged to about 5%, except beside narrow peaks and in dips. Those at the Fermi level are averaged over about 0.1 eV, so beside a steep edge they take in its tail.", "The rest of the states lies in shells that aren't named, such as most elements' outer s, or in no orbital, as between the atoms. Most metals' empty p shells aren't projected on, so their neighbours' counts and shares take in part of that weight.", "The d shell of Sc is wide enough to take in part of the neighbours' states, so its weight in the filled states and at the Fermi level can be too high.", "The remaining notes are on the crystal's structure and ground state.", "r²SCAN can give a metal moments that are too large, or that the real one lacks, and can choose the wrong order."], "structure": {"cell": {"a": 4.728, "c": 23.409}, "sites": [["Sc", "6c", 0, 0, 0.1273], ["Sc", "6c", 0, 0, 0.3775], ["Mn", "3a", 0, 0, 0], ["Ga", "3b", 0, 0, 0.5], ["Ga", "6c", 0, 0, 0.2565]], "relaxed_in": "r²SCAN", "starting_structure": "a calculated one from the Alexandria database"}, "values": {"filled_shells": {"Sc 3d": {"electrons_per_atom": 1.9, "centre_eV": -1.72, "lower_mark_eV": -5.1, "upper_mark_eV": -0.2}, "Mn 3d": {"electrons_per_atom": 5.5, "centre_eV": -3.23, "lower_mark_eV": -3.8, "upper_mark_eV": -1.1}, "Ga 4s": {"electrons_per_atom": 1.3, "centre_eV": -6.62, "lower_mark_eV": -8.1, "upper_mark_eV": -3.7}, "Ga 4p": {"electrons_per_atom": 2.6, "centre_eV": -2.35, "lower_mark_eV": -5.2, "upper_mark_eV": -0.7}}, "states_at_the_fermi_level_per_eV_per_atom": 0.7, "mean_states_per_eV_per_atom_in_ranges_from_the_fermi_level": {"−1.5 to 0 eV": 0.59, "−0.3 to 0 eV": 0.73, "0 to 0.3 eV": 0.73, "0 to 1.5 eV": 0.91}, "shares_at_the_fermi_level_percent": {"Sc 3d": 61, "Mn 3d": 17, "Ga 4p": 14, "Ga 4s": 1, "the rest": 7}, "states_at_the_fermi_level_per_eV_per_atom_of_its_element": {"Sc 3d": 0.85, "Mn 3d": 0.95, "Ga 4s": 0.02, "Ga 4p": 0.25}}, "ground_state": {"method": "r²SCAN", "program": "our DFT code", "energy_above_hull_meV_per_atom": 78, "magnetic_order": "ferromagnetic"}, "notes_on_the_results": {"notes": ["Within 1.5 eV of the Fermi level the density of states, per eV and atom and averaged over about 0.1 eV, is highest (1.40) at +1.45 eV. Within 1.5 eV of the Fermi level it is lowest (0.45) at −0.90 eV."]}, "run_times": {"this_property": ["Our DFT code, r²SCAN single point with density of states (8 atoms, 9×9×9 k-mesh, 16×16×16 k-mesh for the density of states, spin-polarised): 48 s on 16 vCPUs (AMD EPYC)."]}}